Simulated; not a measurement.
{"formula": "Sr2ZnIrO6", "space_group": "I4/m", "property": "dielectric response", "method": {"name": "r²SCAN finite displacements for the vibrations and the Born charges, by forces and Berry phases, and HSE06 perturbation theory for the electronic permittivity, at 0 K, in its magnetic order", "program": "dft", "known_error": "In our tests of this method on magnetic insulators in which HSE06 gave a value, most of them with a U, the electronic permittivity was typically 5% from the measured one (12 crystals, whose mean errors reached 10%), and the static one typically 7% (15, many measured at room temperature, whose mean errors reached 21%), but no tested crystal had a moment on a 4d or 5d metal."}, "notes": ["Perturbation theory here doesn't take r²SCAN with spin, so the electronic permittivity is HSE06's, on the same structure.", "The indices and the reflectance, at normal incidence, hold well below the gap and above the vibrations, and the polarisability is by Clausius and Mossotti's relation. A single permittivity is a mean over directions, and the single index and the reflectance follow from the mean electronic permittivity. The principal indices are listed lowest first, and the birefringence is their spread.", "Tensors have x along a and y in the plane of a and b, and a Born tensor is that of the atom at its site's listed position, with a row for each direction of the field. An element's sites are numbered in the structure's order.", "The listed frequencies are harmonic, at Γ and transverse, with each degenerate set given once. Stability away from Γ wasn't calculated.", "The values leave out spin–orbit coupling.", "The remaining notes are on the crystal's structure and ground state.", "The magnetic orders were compared without spin–orbit coupling, which is strong on Ir, and can change which is lowest.", "r²SCAN can choose the wrong magnetic order, or give one to a crystal that really has none."], "caution": "Some of these results are doubtful; see the notes after them.", "values": {"static_permittivity": 23.4, "electronic_permittivity": 5.58, "ionic_permittivity": 17.8, "refractive_index": 2.36, "principal_refractive_indices": [2.357, 2.357, 2.374], "birefringence": 0.017, "reflectance_below_the_gap": 0.164, "electronic_polarisability_Å3_per_formula_unit": 17.8, "static_permittivity_tensor": [[23.8, 0, 0], [0, 23.8, 0], [0, 0, 22.6]], "electronic_permittivity_tensor": [[5.55, 0, 0], [0, 5.55, 0], [0, 0, 5.64]], "born_charges_e": [{"site": "Sr", "mean": 2.54, "tensor": [[2.48, -0.1, 0], [0.1, 2.48, 0], [0, 0, 2.66]]}, {"site": "Zn", "mean": 3.58, "tensor": [[3.57, 0.39, 0], [-0.39, 3.57, 0], [0, 0, 3.61]]}, {"site": "Ir", "mean": 6.56, "tensor": [[6.57, -0.15, 0], [0.15, 6.57, 0], [0, 0, 6.55]]}, {"site": "O1", "mean": -2.52, "tensor": [[-1.71, -0.05, 0], [0.05, -1.71, 0], [0, 0, -4.13]]}, {"site": "O2", "mean": -2.55, "tensor": [[-3.42, -1.12, 0], [-1.15, -2.41, 0], [0, 0, -1.81]]}], "infrared_active_frequencies_cm-1": [129, 153, 174, 183, 262, 326, 331, 613, 619], "permittivity_that_each_adds": [3.88, 0.28, 3.48, 4.95, 0.04, 2.09, 1.31, 0.57, 1.2], "other_optical_frequencies_cm-1": [39, 141, 146, 196, 288, 384, 398, 546, 546, 762], "highest_polar_longitudinal_frequency_cm-1": 742}, "structure": {"cell": {"a": 5.543, "c": 8.038}, "sites": [["Sr", "4d", 0, 0.5, 0.25], ["Zn", "2a", 0, 0, 0], ["Ir", "2b", 0, 0, 0.5], ["O", "4e", 0, 0, 0.2597], ["O", "8h", 0.2147, 0.3015, 0]], "relaxed_in": "r²SCAN", "starting_structure": "a calculated one from the Open Quantum Materials Database"}, "ground_state": {"method": "r²SCAN", "program": "dft", "energy_above_hull_meV_per_atom": 0, "magnetic_order": "antiferromagnetic"}, "notes_on_the_results": {"notes": ["Of the 17.8 that the ions add to the mean permittivity, 4.95 comes from the vibration at 183 cm⁻¹ (kinetic energy 74% Zn and 21% O), 3.88 from that at 129 cm⁻¹ (66% Sr, 21% Ir and 10% O) and 3.48 from that at 174 cm⁻¹ (69% Zn, 17% O and 12% Ir). The polar vibrations' mean frequency, weighted by what each adds and taken over inverse squares, is 181 cm⁻¹.", "The lowest optical vibration's kinetic energy is 92% O, and the highest one's 100% O.", "Where the gap without exact exchange is narrow or closed, as it is here, HSE06's electronic permittivity can be far off.", "The structure's symmetry forbids piezoelectricity.", "For comparison, the crystal was relaxed again and calculated wholly in PBEsol, with a U of 2.5 eV on Ir. Its volume there is 1.2% smaller. Its gap on the k-mesh is then 0.42 eV. That gives a mean electronic permittivity of 9.01 and a static one of 27.7, with the lowest vibration at 24 cm⁻¹. That relaxation, and any run in PBEsol with phonons or Berry phases, count in this record's times, but not in its values.", "The remaining notes are on the crystal's structure and ground state.", "Without a U, the gap in r²SCAN of a compound with moments on an open d shell can be several times too narrow."]}, "run_times": {"this_property": ["r²SCAN finite-difference Γ-point phonons with their ground state (20 atoms, 96 k-points, spin-polarised): 2.8 min on 16 vCPUs (AMD EPYC).", "r²SCAN single point with Berry-phase polarisation, 14 runs (20 atoms, 245 k-points, spin-polarised): 11 to 55 s each on 16 vCPUs (AMD EPYC), summing to 7.2 min.", "HSE06 single point (20 atoms, 36 k-points, spin-polarised): 18 s on 16 vCPUs (AMD EPYC).", "HSE06 DFPT permittivity and Born charges with their ground state (20 atoms, 36 k-points, further k-points of its own for the field's response, spin-polarised): 7.8 min on 32 vCPUs (AMD EPYC).", "PBEsol+U single point, 9 runs (20 atoms, spin-polarised): from 8 s (36 k-points, light settings) to 19 s (36 k-points) on 4 vCPUs (AMD EPYC), summing to 2.1 min.", "PBEsol+U single point (20 atoms, 256 k-points, spin-polarised): 14 s on 16 vCPUs (AMD EPYC).", "PBEsol+U search for the lowest filling of the orbitals, 2 runs (20 atoms, 18 k-points, spin-polarised, light settings): 5 to 9 s each on 4 vCPUs (AMD EPYC).", "PBEsol+U relaxation (20 atoms, 72 k-points, spin-polarised, 5 steps): 18 s on 16 vCPUs (AMD EPYC).", "PBEsol+U single point with band energies, 2 runs (20 atoms, 150 k-points, spin-polarised): 11 s (bands at 12 k-points) and 22 s (bands at 99 k-points) on 16 vCPUs (AMD EPYC).", "PBEsol+U DFPT Γ-point phonons, permittivity and Born charges with their ground state (20 atoms, 150 k-points, further k-points of its own for the field's response, spin-polarised): 2.5 min on 16 vCPUs (AMD EPYC).", "Together these used 8.0 vCPU-hours."]}}